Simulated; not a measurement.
{"material": "monolayer BiOI on In(001)", "family": "contacts to monolayer semiconductors", "design": {"channel": "BiOI", "contact": "In", "face": "(001)"}, "system": "monolayer BiOI on In(001)", "channel": "BiOI", "contact": "In", "contact_structure": "body-centred tetragonal", "contact_face": "(001)", "method": "One unstrained sheet on a slab of the contact, relaxed in r²SCAN+rVV10 by our DFT code, with 0.1 eV of Gaussian smearing, from a structure that the learned potential PET-MAD had chosen and relaxed. The Fermi level and the electrostatic potential are from r²SCAN+rVV10 single points in our DFT code. The work of separation is from r²SCAN+rVV10 single points on the whole and its two parts, in our DFT code. The free sheet's HSE06 band edges, from our DFT code, with spin–orbit shifts from HSE06 runs with and without the coupling in our DFT code, are placed by the electrostatic potential at the sheet's innermost atoms. The values are the cells' weighted mean. The check against measurements used spin–orbit shifts from r²SCAN+rVV10 in VASP, and wasn't repeated with the shifts that are used here.", "check_against_measurements": {"summary": "Against published spectra of 18 monolayers on clean conductors (such as those of Bruix et al.), hole barriers were 0.20 eV off (root mean square, and 0.64 at worst), and the change from one channel to another 0.13 eV off, while three monolayer transistors' electron barriers (Xing et al. and Liu et al.) were 0.16 to 0.63 eV under the calculated ones. The change from one contact to another is much less sure: in those spectra it was 0.23 eV off, no better than predicting no change (0.20), and in devices, mostly of thicker flakes that were calculated as one sheet, it was 0.34 eV off against 0.42, a gain that rests on one laboratory's series, with only 5 of 14 large calculated changes measured at half their size or more. One more measured contact gave no result, as its relaxation didn't settle. A later comparison, with one spectrum each of MoSSe, WSSe, PtTe₂, phosphorene, arsenene and PbI₂ (such as that of Sakano et al.), was worse: their hole barriers were 0.38 eV off (0.73 for phosphorene), and a change of channel 0.41 eV, against 0.73 for predicting none. Beyond those, only the dichalcogenides of Mo and W, PtSe₂, InSe and GaSe were compared. The other properties, the metallic compounds and most of the other contacts weren't.", "properties": {"electron barrier": {"bar": "missed, with an error of 0.23 eV in a change of contact in spectra, against 0.20 for predicting no change, though it met the bar in devices and, over all the spectra, for a change of channel", "least_change_taken_as_resolved": "0.45 eV"}, "hole barrier": {"bar": "missed, with an error of 0.23 eV in a change of contact in spectra, against 0.20 for predicting no change, though it met the bar in devices and, over all the spectra, for a change of channel", "least_change_taken_as_resolved": "0.45 eV"}}, "failed": {"a barrier's change between two contacts, against spectra": "an error in a change of 0.23 eV, against a bar of 0.40 and 0.20 for predicting no change, though it beat that against devices"}}, "limits": "This is an ideal, clean and static contact to an undoped sheet, unlike a metal that is evaporated straight onto one. The free sheet's edges are moved rigidly, which leaves out the contact's screening of the gap and the mixing of their states. Barriers read from transistors can be far lower. Only pure Fe, Co and Ni have spin, and no charge density wave is looked for, though a contact's free top layer can relax into one. The sheet can shift one thin slab's work function by up to about 0.3 eV.", "caution": "Some of these results are doubtful; see the notes after them.", "definitions": "The electron barrier is the sheet's conduction edge less the Fermi level, and the hole barrier the Fermi level less its valence edge. The spacing is between the two facing planes of atoms. The work of separation parts the two without letting either relax.", "free_sheet": {"structure": "matlockite type", "lattice_A": [3.984, 3.984], "ionisation_energy_eV": 6.767, "electron_affinity_eV": 4.824}, "values": {"electron_barrier_eV": -0.533, "hole_barrier_eV": 2.476, "work_function_of_slab_underside_eV": 3.942, "vacuum_level_change_on_adding_sheet_eV": 0.381, "rigid_work_of_separation_J_per_m2": 0.315, "spacing_between_outer_planes_A": 3.509}, "cells": [{"contact_thickness": "4 planes", "contact_strains": [-0.0187, -0.0187], "area_A2": 79.38, "weight": 0.5, "values": {"electron_barrier_eV": -0.531, "hole_barrier_eV": 2.474, "work_function_of_slab_underside_eV": 3.944, "vacuum_level_change_on_adding_sheet_eV": 0.387, "rigid_work_of_separation_J_per_m2": 0.31, "spacing_between_outer_planes_A": 3.498}, "largest_force_eV_per_A": 0.002, "structure_from_learned_potential": {"cell_A": [[3.984, 7.969, 0.0], [-7.969, 3.984, 0.0], [0.0, 0.0, 31.281]], "symbols": ["Bi", "I", "Bi", "O", "O", "I", "Bi", "I", "Bi", "O", "O", "I", "Bi", "I", "Bi", "O", "O", "I", "Bi", "I", "Bi", "O", "O", "I", "Bi", "I", "Bi", "O", "O", "I", "In", "In", "In", "In", "In", "In", "In", "In", "In", "In", "In", "In", "In", "In", "In", "In", "In", "In", "In", "In", "In", "In", "In", "In", "In", "In", "In", "In", "In", "In", "In", "In"], "positions_A": [[-4.886, 13.005, 22.421], [-2.895, 14.993, 24.28], [-2.9, 15.0, 19.988], [-4.887, 14.996, 21.175], [-2.896, 13.003, 21.17], [-4.89, 13.002, 18.032], [-4.889, 16.992, 22.422], [-2.894, 18.978, 24.281], [-2.896, 18.981, 19.987], [-4.886, 18.981, 21.174], [-2.896, 16.989, 21.173], [-4.886, 16.986, 18.03], [-0.902, 9.023, 22.421], [1.09, 11.01, 24.28], [1.091, 11.01, 19.988], [-0.902, 11.01, 21.172], [1.092, 9.018, 21.173], [-0.903, 9.012, 18.034], [-0.904, 13.006, 22.416], [1.09, 14.994, 24.28], [1.09, 14.999, 19.988], [-0.903, 14.996, 21.172], [1.09, 13.004, 21.171], [-0.904, 13.0, 18.057], [-0.904, 16.989, 22.422], [1.09, 18.978, 24.28], [1.085, 18.978, 19.988], [-0.903, 18.978, 21.174], [1.09, 16.987, 21.174], [-0.904, 16.988, 18.028], [1.026, 6.983, 14.658], [1.994, 3.987, 14.703], [-2.967, 8.976, 14.702], [-1.973, 6.011, 14.701], [-0.975, 3.001, 14.702], [0.032, -0.01, 14.706], [-4.959, 4.989, 14.679], [-3.94, 2.008, 14.706], [2.988, 5.977, 12.086], [-3.984, 6.973, 12.086], [-0.996, 7.969, 12.086], [0.0, 4.981, 12.086], [0.996, 1.992, 12.086], [-5.977, 2.988, 12.086], [-2.988, 3.984, 12.086], [-1.992, 0.996, 12.086], [-2.988, 8.965, 9.554], [-1.992, 5.977, 9.554], [0.996, 6.973, 9.554], [1.992, 3.984, 9.554], [-4.981, 4.981, 9.554], [-3.984, 1.992, 9.554], [-0.996, 2.988, 9.554], [0.0, 0.0, 9.554], [-0.996, 7.969, 7.0], [0.0, 4.981, 7.0], [2.988, 5.977, 7.0], [-3.984, 6.973, 7.0], [-2.988, 3.984, 7.0], [-1.992, 0.996, 7.0], [0.996, 1.992, 7.0], [-5.977, 2.988, 7.0]]}, "structure_after_dft": {"cell_A": [[3.984, 7.969, 0.0], [-7.969, 3.984, 0.0], [0.0, 0.0, 31.281]], "symbols": ["Bi", "I", "Bi", "O", "O", "I", "Bi", "I", "Bi", "O", "O", "I", "Bi", "I", "Bi", "O", "O", "I", "Bi", "I", "Bi", "O", "O", "I", "Bi", "I", "Bi", "O", "O", "I", "In", "In", "In", "In", "In", "In", "In", "In", "In", "In", "In", "In", "In", "In", "In", "In", "In", "In", "In", "In", "In", "In", "In", "In", "In", "In", "In", "In", "In", "In", "In", "In"], "positions_A": [[-4.889, 13.0, 22.44], [-2.898, 14.993, 24.283], [-2.9, 14.996, 20.004], [-4.89, 14.994, 21.212], [-2.899, 13.001, 21.211], [-4.894, 13.002, 18.119], [-4.892, 16.987, 22.44], [-2.898, 18.978, 24.284], [-2.898, 18.977, 20.002], [-4.89, 18.978, 21.212], [-2.898, 16.986, 21.212], [-4.885, 16.985, 18.118], [-0.904, 9.018, 22.44], [1.087, 11.009, 24.283], [1.089, 11.007, 20.004], [-0.906, 11.008, 21.211], [1.087, 9.017, 21.212], [-0.907, 9.012, 18.119], [-0.906, 13.001, 22.437], [1.086, 14.993, 24.283], [1.089, 14.996, 20.004], [-0.905, 14.995, 21.211], [1.088, 13.001, 21.211], [-0.905, 13.002, 18.131], [-0.906, 16.984, 22.44], [1.087, 18.978, 24.283], [1.084, 18.976, 20.004], [-0.906, 18.977, 21.212], [1.087, 16.986, 21.212], [-0.905, 16.99, 18.118], [0.997, 6.973, 14.638], [1.983, 3.975, 14.625], [-2.988, 8.964, 14.619], [-2.002, 5.985, 14.624], [-0.998, 2.989, 14.619], [0.008, -0.008, 14.623], [-4.982, 4.979, 14.612], [-3.977, 2.0, 14.622], [2.988, 5.977, 12.069], [-3.984, 6.973, 12.069], [-0.996, 7.969, 12.069], [0.0, 4.981, 12.069], [0.996, 1.992, 12.069], [-5.977, 2.988, 12.069], [-2.988, 3.984, 12.069], [-1.992, 0.996, 12.069], [-2.988, 8.965, 9.516], [-1.992, 5.977, 9.516], [0.996, 6.973, 9.516], [1.992, 3.984, 9.516], [-4.981, 4.981, 9.516], [-3.984, 1.992, 9.516], [-0.996, 2.988, 9.516], [0.0, 0.0, 9.516], [-0.996, 7.969, 6.99], [0.0, 4.981, 6.99], [2.988, 5.977, 6.99], [-3.984, 6.973, 6.99], [-2.988, 3.984, 6.99], [-1.992, 0.996, 6.99], [0.996, 1.992, 6.99], [-5.977, 2.988, 6.99]]}}, {"contact_thickness": "5 planes", "contact_strains": [-0.0187, -0.0187], "area_A2": 79.38, "weight": 0.5, "values": {"electron_barrier_eV": -0.536, "hole_barrier_eV": 2.479, "work_function_of_slab_underside_eV": 3.94, "vacuum_level_change_on_adding_sheet_eV": 0.375, "rigid_work_of_separation_J_per_m2": 0.319, "spacing_between_outer_planes_A": 3.519}, "largest_force_eV_per_A": 0.009, "structure_from_learned_potential": {"cell_A": [[3.984, 7.969, 0.0], [-7.969, 3.984, 0.0], [0.0, 0.0, 33.881]], "symbols": ["Bi", "I", "Bi", "O", "O", "I", "Bi", "I", "Bi", "O", "O", "I", "Bi", "I", "Bi", "O", "O", "I", "Bi", "I", "Bi", "O", "O", "I", "Bi", "I", "Bi", "O", "O", "I", "In", "In", "In", "In", "In", "In", "In", "In", "In", "In", "In", "In", "In", "In", "In", "In", "In", "In", "In", "In", "In", "In", "In", "In", "In", "In", "In", "In", "In", "In", "In", "In", "In", "In", "In", "In", "In", "In", "In", "In"], "positions_A": [[-4.906, 12.995, 25.027], [-2.915, 14.983, 26.881], [-2.92, 14.99, 22.594], [-4.907, 14.985, 23.782], [-2.916, 12.993, 23.778], [-4.912, 12.993, 20.644], [-4.909, 16.982, 25.028], [-2.915, 18.968, 26.881], [-2.917, 18.97, 22.594], [-4.907, 18.97, 23.782], [-2.916, 16.978, 23.781], [-4.904, 16.975, 20.643], [-0.922, 9.013, 25.027], [1.07, 10.999, 26.88], [1.07, 10.999, 22.594], [-0.923, 10.999, 23.779], [1.071, 9.008, 23.78], [-0.924, 9.001, 20.645], [-0.924, 12.996, 25.022], [1.069, 14.983, 26.88], [1.07, 14.988, 22.594], [-0.923, 14.986, 23.78], [1.07, 12.993, 23.778], [-0.924, 12.99, 20.665], [-0.924, 16.979, 25.028], [1.07, 18.968, 26.88], [1.063, 18.968, 22.594], [-0.923, 18.968, 23.782], [1.069, 16.977, 23.781], [-0.923, 16.979, 20.641], [1.018, 6.982, 17.234], [1.99, 3.986, 17.291], [-2.974, 8.978, 17.283], [-1.98, 6.01, 17.289], [-0.983, 3.002, 17.283], [0.026, -0.004, 17.294], [-4.964, 4.989, 17.261], [-3.951, 2.008, 17.295], [2.988, 5.977, 14.683], [-3.984, 6.973, 14.683], [-0.996, 7.969, 14.683], [0.0, 4.981, 14.683], [0.996, 1.992, 14.683], [-5.977, 2.988, 14.683], [-2.988, 3.984, 14.683], [-1.992, 0.996, 14.683], [-2.988, 8.965, 12.122], [-1.992, 5.977, 12.122], [0.996, 6.973, 12.122], [1.992, 3.984, 12.122], [-4.981, 4.981, 12.122], [-3.984, 1.992, 12.122], [-0.996, 2.988, 12.122], [0.0, 0.0, 12.122], [-0.996, 7.969, 9.553], [0.0, 4.981, 9.553], [2.988, 5.977, 9.553], [-3.984, 6.973, 9.553], [-2.988, 3.984, 9.553], [-1.992, 0.996, 9.553], [0.996, 1.992, 9.553], [-5.977, 2.988, 9.553], [0.996, 6.973, 7.0], [1.992, 3.984, 7.0], [-2.988, 8.965, 7.0], [-1.992, 5.977, 7.0], [-0.996, 2.988, 7.0], [0.0, 0.0, 7.0], [-4.981, 4.981, 7.0], [-3.984, 1.992, 7.0]]}, "structure_after_dft": {"cell_A": [[3.984, 7.969, 0.0], [-7.969, 3.984, 0.0], [0.0, 0.0, 33.881]], "symbols": ["Bi", "I", "Bi", "O", "O", "I", "Bi", "I", "Bi", "O", "O", "I", "Bi", "I", "Bi", "O", "O", "I", "Bi", "I", "Bi", "O", "O", "I", "Bi", "I", "Bi", "O", "O", "I", "In", "In", "In", "In", "In", "In", "In", "In", "In", "In", "In", "In", "In", "In", "In", "In", "In", "In", "In", "In", "In", "In", "In", "In", "In", "In", "In", "In", "In", "In", "In", "In", "In", "In", "In", "In", "In", "In", "In", "In"], "positions_A": [[-4.908, 12.99, 24.998], [-2.917, 14.983, 26.84], [-2.92, 14.987, 22.563], [-4.91, 14.984, 23.77], [-2.919, 12.992, 23.768], [-4.915, 12.994, 20.674], [-4.912, 16.978, 24.998], [-2.917, 18.968, 26.841], [-2.917, 18.968, 22.562], [-4.91, 18.969, 23.769], [-2.918, 16.976, 23.769], [-4.904, 16.973, 20.673], [-0.924, 9.009, 24.998], [1.067, 11.0, 26.84], [1.07, 10.997, 22.564], [-0.926, 10.998, 23.769], [1.068, 9.007, 23.769], [-0.928, 9.001, 20.674], [-0.926, 12.992, 24.994], [1.067, 14.984, 26.84], [1.07, 14.986, 22.563], [-0.925, 14.985, 23.769], [1.068, 12.991, 23.769], [-0.924, 12.992, 20.687], [-0.926, 16.974, 24.998], [1.067, 18.968, 26.84], [1.064, 18.966, 22.563], [-0.926, 18.968, 23.769], [1.067, 16.976, 23.77], [-0.924, 16.982, 20.673], [0.998, 6.973, 17.175], [1.985, 3.976, 17.159], [-2.987, 8.965, 17.153], [-2.0, 5.985, 17.158], [-0.997, 2.989, 17.153], [0.01, -0.007, 17.158], [-4.981, 4.98, 17.148], [-3.976, 2.001, 17.156], [2.988, 5.977, 14.618], [-3.984, 6.973, 14.618], [-0.996, 7.969, 14.618], [0.0, 4.981, 14.618], [0.996, 1.992, 14.618], [-5.977, 2.988, 14.618], [-2.988, 3.984, 14.618], [-1.992, 0.996, 14.618], [-2.988, 8.965, 12.125], [-1.992, 5.977, 12.125], [0.996, 6.973, 12.125], [1.992, 3.984, 12.125], [-4.981, 4.981, 12.125], [-3.984, 1.992, 12.125], [-0.996, 2.988, 12.125], [0.0, 0.0, 12.125], [-0.996, 7.969, 9.645], [0.0, 4.981, 9.645], [2.988, 5.977, 9.645], [-3.984, 6.973, 9.645], [-2.988, 3.984, 9.645], [-1.992, 0.996, 9.645], [0.996, 1.992, 9.645], [-5.977, 2.988, 9.645], [0.996, 6.973, 7.142], [1.992, 3.984, 7.142], [-2.988, 8.965, 7.142], [-1.992, 5.977, 7.142], [-0.996, 2.988, 7.142], [0.0, 0.0, 7.142], [-4.981, 4.981, 7.142], [-3.984, 1.992, 7.142]]}}], "notes_on_the_results": {"notes": ["in the slab's own method the sheet's conduction edge lies at −0.38 eV from the Fermi level, so with 0.1 eV of smearing electrons enter that band and hold the Fermi level there; the electron barrier uses HSE06's edge with its spin–orbit shift, which lies at −0.16 eV from that one", "a negative electron barrier means that there is none, and its size is overstated, by up to 0.16 eV, since in the slab's own method, which has no spin–orbit coupling, that band begins to fill so much later"]}, "run_times": ["starting structure from the learned potential PET-MAD, 2 runs (62 to 70 atoms): 20 to 31 s each on 16 vCPUs (AMD EPYC).", "r²SCAN+rVV10 relaxation in our DFT code, 2 runs (62 to 70 atoms): 575 to 745 s each on 16 vCPUs (AMD EPYC).", "r²SCAN+rVV10 single point in our DFT code (62 atoms): 133 s on 16 vCPUs (AMD EPYC).", "r²SCAN+rVV10 single points on the whole and its two parts in our DFT code, 2 runs (62 to 70 atoms): 153 to 269 s each on 16 vCPUs (AMD EPYC).", "r²SCAN+rVV10 single point in our DFT code (70 atoms): 87 s on 60 vCPUs (AMD EPYC).", "HSE06 run on the free sheet of BiOI for its spin–orbit shifts, without the coupling, started from r²SCAN, in our DFT code (6 atoms): 30 s on 16 vCPUs (Intel Xeon).", "HSE06 run on the free sheet of BiOI for its spin–orbit shifts, with the coupling, started from r²SCAN, in our DFT code (6 atoms): 369 s on 16 vCPUs (Intel Xeon)."]}